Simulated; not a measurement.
{"formula": "AgPdO2", "space_group": "Pmmm", "property": "Bader charges", "method": {"name": "r²SCAN, with Bader's analysis of the density", "program": "our DFT code", "known_error": "In our tests on over 100 crystals, our DFT code's and VASP's mean charges of an element differed by 0.01 e in the median, and by about 0.3 e at most, in perchlorates, where our DFT code's match a calculation with all the electrons."}, "notes": ["A Bader charge is not an oxidation state: in a salt it's usually smaller, and in an alloy it also counts how the atoms share the space.", "Our own script averages the atoms' charges, and gives any maximum of the density on a bond between two like atoms of a non-metal or metalloid to those atoms.", "Electrons between the atoms, as in an electride, count as an atom's unless the density has a maximum there."], "structure": {"cell": {"a": 2.998, "b": 3.356, "c": 5.417}, "sites": [["Ag", "1a", 0, 0, 0], ["Pd", "1h", 0.5, 0.5, 0.5], ["O", "2r", 0, 0.5, 0.2536]], "relaxed_in": "r²SCAN", "starting_structure": "a calculated one from the Alexandria database"}, "values": {"mean_charges_e": {"Ag": 0.86, "Pd": 0.95, "O": -0.9}, "mean_basin_volumes_Å3": {"Ag": 16.5, "Pd": 16.4, "O": 10.8}}, "ground_state": {"method": "r²SCAN", "program": "our DFT code", "energy_above_hull_meV_per_atom": 38, "magnetic_order": "none"}, "notes_on_the_results": {"notes": ["The remaining notes are on the crystal's structure and ground state.", "The crystal lies 38 meV per atom above another structure of this formula, one from the Materials Project in space group P2/m."]}, "run_times": {"this_property": ["Our DFT code, r²SCAN single point with Bader charges (4 atoms, 3,780 k-points): 43 s on 4 vCPUs (Intel Xeon)."]}}